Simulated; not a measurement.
{"title": "H₂O₂ breaking the Ge–Si dimer bond of (*Si)₂(*SiH)GeH, on Si(100)-(2×1), with one H on each dimer atom", "sort": "cleavage of a dimer bond", "process": "chemical etching, by neutral molecules or atoms in a vacuum, with no ions, light or solvent", "equation": "(*Si)₂(*SiH)GeH + H₂O₂(g) → (*Si)₂GeH(OH) + *SiH(OH)", "notation": "A star marks an atom that is bound to the rest of the solid, a dot a dangling bond, and (g) one molecule or atom in the gas.", "surface": "Si(100)-(2×1), with one H on each dimer atom. Ge took the place of the reacting Si atom.", "molecules": ["H₂O₂, hydrogen peroxide"], "series": [{"series": "A molecule breaks one of a surface atom's bonds (the proton's relay: none; the surface: Si(100)-(2×1), with one H on each dimer atom; the site: 1; the bond: to *SiH (a dimer bond); the atom's end groups: H; the atom's bonds to the solid: 3; the reacting element: Ge)", "what_changes": "the etchant", "here": "H₂O₂"}, {"series": "A molecule breaks one of a surface atom's bonds (the etchant: H₂O₂; the proton's relay: none; the surface: Si(100)-(2×1), with one H on each dimer atom; the site: 1; the atom's end groups: H; the atom's bonds to the solid: 3; the reacting element: Ge; the kind of bond: one to the solid)", "what_changes": "the bond", "here": "to *SiH (a dimer bond)"}, {"series": "A molecule breaks one of a surface atom's bonds (the etchant: H₂O₂; the proton's relay: none; the surface: Si(100)-(2×1), with one H on each dimer atom; the site: 1; the bond: to *SiH (a dimer bond); the atom's end groups: H; the atom's bonds to the solid: 3)", "what_changes": "the reacting element", "here": "Ge"}], "method": {"slab": "The slab was cut from the bulk crystal, with 7 atomic layers and an H-capped back. The lowest 2 layers and their H are held. For this record DFT relaxed all but the 32 held atoms of the slab's 80 (GeSi₅₅H₂₄), in a periodic cell of 10.87 by 10.87 Å at 90° (1.18 nm²) that is 25 Å high.", "dft": "Plane-wave PAW DFT, with a cutoff of 540 eV (around which the plane waves fade out), a 2×2 mesh of k-points shifted from Γ by 0.5 and 0.5 of a step, Gaussian smearing of 0.01 eV and a dipole correction. Each gas is one molecule in a box, at the same cutoff. Structures were converged on r²SCAN+rVV10's own forces, to 0.03 eV/Å unless a doubt says otherwise, by our optimiser, in which a learned potential only chooses the next point. Each energy is then a single point with a search for lower electronic states, magnetic ones included. The values in HSE06-D3(BJ), rev-vdW-DF2, RPBE and ωB97M-V are such single points on r²SCAN+rVV10's structures, and not those methods' own minima or saddles. RPBE has no dispersion term, so can put a state that dispersion binds, as it does a large adsorbed molecule, far too high.", "search": "Paths were searched with the potential PET-MAD (PET-MAD-S 1.6, learned from r²SCAN without spin), with D3(BJ) added. From 1 choice of reacting atoms it relaxed 112 poses with the bonds half made, tried to climb from 17 of them to saddles, and drove the bonds from 26 other starts, and found 1 path. One of the lowest paths was then tried in DFT. A path, or another reaction altogether, may exist. Beside those counts, a second search from 40 new starts, with another learned potential, offered DFT no further path. Paths that begin after some other reaction were refused. That was so for 5 of the first search's tries, so another reaction may come first. Products with no other broken bond were also sought from every side of the bond. DFT also relaxed an adsorbed form that an earlier search had met on this surface, for this step or another. That gave the adsorbed complex. In a further try DFT led the etchant to the bond along 1 open line, which PET-MAD had helped to choose. On a line, one of the etchant's atoms was held near points 0.2 Å apart while the rest relaxed roughly, and was then let go. Saddles were sought freely from the humps of any line that ended as asked. Of 1 start, none gave the step's new bonds with no other change, and none took the etchant to another atom or bond.", "zero_point_terms": "They are harmonic, from the vibrations of 12 atoms at and around the reacting bonds, with all the others held.", "warnings": "The optimiser's points go through the program's interface for dynamics, which can warn of a trajectory's energy whenever the search jumps to an unrelated structure. A real change of electronic state at a given structure shows against its single point, and is then listed as a doubt."}, "known_errors": ["Where 17 saddles from the same search were set against experiments, mostly for small molecules on silicon and metals, r²SCAN+rVV10's energy from the gas was off by 0.38 eV on average (70% of their mean size), and too low in 16. Against seven measured activation energies of eliminations from silanes, halodisilanes and germanes in the gas, r²SCAN+rVV10 with zero-point terms was off by 0.18 eV on average (8%), and missed our mark on the changes between like reactions (0.28 eV off, or about 100% of their mean size). On those molecules ωB97M-V (7%) and CCSD(T) (5%) met our marks. The highest step of one atom's removal didn't predict the measured activation energies of eight whole etches of Si and SiO₂, and missed our mark. Three of those, all by halogens or their atoms, had a stage for which no path to a stable product was found, and the other five were off by 0.8 eV on average (about 80%).", "In a random 44 steps with a whole barrier, a harder search from another seed moved that by a mean 0.04 eV (3%), and lowered no highest saddle by over 0.05 eV, but in two it found only a barrier 0.3 or 0.5 eV (5 or 48%) higher. Of eight with a partial or stray path, it lowered one by 1.05 eV (75% of those barriers' mean). Of 11 with no barrier, it gave a saddle in one. ", "Energies are electronic ones, extrapolated to no smearing, with no zero-point, thermal or entropy terms and no spin–orbit coupling. They hold for this slab and coverage, and the slab's size wasn't varied for this case."], "doubts": ["In this step both of the molecule's halves form new bonds. A step in which one atom is taken and the rest escapes as a radical wasn't searched, and may be easier.", "This is the flat monohydride, whereas a wafer that was last cleaned in HF is rougher and richer in H."], "reacting_bonds": {"mechanism_searched": "The reacting Ge atom gains OH, and the Si atom from which it parts gains OH.", "where_the_product's_search_began": "directly", "bonds_to_form": ["Ge49–O81", "Si52–O82"], "bonds_to_break": ["O81–O82", "Ge49–Si52"]}, "outcome": "No path for this step was found, so the barrier is unknown. The search ended thus: “The etchant had already reacted where the path began.” The product is the lowest that a separate search with the potential found, relaxed by DFT. But a freer search for the etchant's first reaction there, which has a record of its own, did find a path on which this bond parts.", "values": [{"quantity": "barrier", "definition": "No path was found.", "eV": null}, {"quantity": "adsorption energy", "definition": "The energy of the adsorbed complex less that of the reactants apart. It's negative where the gas binds, before it reacts. Only places near the reacting sites were searched.", "eV": {"r²SCAN+rVV10": -0.31, "HSE06-D3(BJ)": -0.27, "rev-vdW-DF2": -0.27, "RPBE": 0.15, "ωB97M-V": -0.3}, "agreement": "The slab's 4 methods with dispersion agree on the sign, and span 0.04 eV, or 13% of r²SCAN+rVV10's value. RPBE, without dispersion, has the opposite sign to r²SCAN+rVV10.", "zero_point_term_to_add_eV": {"r²SCAN+rVV10": 0.04}}, {"quantity": "reaction energy", "definition": "The energy of the surface after the step less that of the reactants apart. It's negative where the step releases energy.", "eV": {"r²SCAN+rVV10": -4.58, "HSE06-D3(BJ)": -4.45, "rev-vdW-DF2": -4.32, "RPBE": -3.71, "ωB97M-V": -4.6}, "agreement": "The slab's 4 methods with dispersion agree on the sign, and span 0.28 eV, or 6% of r²SCAN+rVV10's value. RPBE, without dispersion, has the same sign as r²SCAN+rVV10.", "zero_point_term_to_add_eV": {"r²SCAN+rVV10": 0.06}}], "states": {"about": "All of these are r²SCAN+rVV10's, unless a key names another method. An atom's number is its place in the cell, and a bonded neighbour is any atom within about 1.3 times the sum of the covalent radii, which at a saddle can be a mere contact. Energies count from the surface before the step, with any arriving gas far away. Stiff vibrations are the harmonic ones above 1300 cm⁻¹, of the atoms around the reacting bonds alone. Bader's charges are left out where their basins were doubtful, and on a slab with covalent bonds between like atoms, where their signs can mislead. Löwdin's are on another scale, and are too positive by the electrons that their orbitals miss, as their mean shows. A slab's gap and edges are those of the whole thin slab at its k-points, surface states and underside included, so they aren't the material's own. Those points omit Γ, so they can overstate even the slab's gap, and serve only to compare states. Where a molecule has no bound empty level, its LUMO is a state of its box. The dipole is the whole cell's, and is positive where its positive end is on top.", "in_order": [{"state": "the surface before the step", "is": "a minimum", "lengths_Å": {"Ge49–Si52": 2.45}, "stiff_vibrations_per_cm": [2065, 2160], "bonded_neighbours_Å": {"Ge49": "H73 1.54, Si48 2.39, Si41 2.39, Si52 2.45", "Si52": "H76 1.49, Si43 2.35, Si44 2.35, Ge49 2.45"}, "loewdin_charges_e": {"Ge49": 0.03, "Si52": 0.18, "mean of all atoms": 0.04}, "gap_eV": {"r²SCAN+rVV10": 1.7, "HSE06-D3(BJ)": 2.12}, "band_edges_from_the_vacuum_eV": {"r²SCAN+rVV10": {"highest_filled": -5.23, "lowest_empty": -3.53}, "HSE06-D3(BJ)": {"highest_filled": -5.47, "lowest_empty": -3.34}}, "dipole_e_Å": 0.04}, {"state": "the arriving gas", "is": "a molecule of H₂O₂", "lengths_Å": {"O81–O82": 1.45}, "stiff_vibrations_per_cm": [1335, 1441, 3755, 3759], "bonded_neighbours_Å": {"O81": "H83 0.97, O82 1.45", "O82": "H84 0.97, O81 1.45"}, "loewdin_charges_e": {"O81": -0.36, "O82": -0.36, "mean of all atoms": 0.04}, "homo_lumo_gap_eV": {"r²SCAN+rVV10": 5.96, "HSE06-D3(BJ)": 7.36}}, {"state": "the adsorbed complex", "is": "a minimum off the path, the lowest that was found with the gas whole, which may lie at another site", "energy_eV": -0.31, "lengths_Å": {"O81–O82": 1.45, "H84–H80": 1.82, "H83–H77": 1.94}, "stiff_vibrations_per_cm": [1357, 1425, 2095, 2158, 3637, 3658], "bonded_neighbours_Å": {"H77": "Si53 1.50", "H80": "Si56 1.50", "O81": "H83 0.97, O82 1.45", "O82": "H84 0.97, O81 1.45", "H83": "O81 0.97", "H84": "O82 0.97"}, "loewdin_charges_e": {"H77": -0.07, "H80": -0.09, "O81": -0.35, "O82": -0.34, "H83": 0.42, "H84": 0.42, "mean of all atoms": 0.04}, "gap_eV": {"r²SCAN+rVV10": 1.69, "HSE06-D3(BJ)": 2.12}, "dipole_e_Å": -0.03}, {"state": "the surface after the step", "is": "a minimum", "energy_eV": -4.58, "lengths_Å": {"Ge49–O81": 1.83, "Si52–O82": 1.63, "O81–O82": 2.62, "Ge49–Si52": 4.35}, "stiff_vibrations_per_cm": [2047, 2162, 3262, 3825], "bonded_neighbours_Å": {"Ge49": "H73 1.54, O81 1.83, Si48 2.38, Si41 2.39", "Si52": "H76 1.49, O82 1.63, Si43 2.36, Si44 2.37", "O81": "H83 0.96, Ge49 1.83", "O82": "H84 0.99, Si52 1.63"}, "loewdin_charges_e": {"Ge49": 0.52, "Si52": 0.77, "O81": -0.71, "O82": -0.76, "mean of all atoms": 0.04}, "gap_eV": {"r²SCAN+rVV10": 1.68, "HSE06-D3(BJ)": 2.12}, "band_edges_from_the_vacuum_eV": {"r²SCAN+rVV10": {"highest_filled": -5.25, "lowest_empty": -3.57}, "HSE06-D3(BJ)": {"highest_filled": -5.51, "lowest_empty": -3.39}}, "dipole_e_Å": 0.01}]}, "structures": {"about": "Positions in Å of the reacting groups and the atoms that hold them, with the vacuum along +z. The minima and saddles are r²SCAN+rVV10's. The slab is periodic in its plane, so two bonded atoms may be printed a cell apart.", "the surface before the step": "Si41 4.17 6.74 13.72; Si43 4.00 1.43 13.73; Si44 6.72 4.15 13.73; Si48 1.42 3.99 13.72; Ge49 3.22 4.93 14.98; Si52 4.95 3.20 14.95; H73 2.83 5.32 16.41; H76 5.34 2.82 16.34", "the surface after the step": "Si41 4.16 6.79 13.71; Si43 4.04 1.40 13.75; Si44 6.75 4.11 13.75; Si48 1.36 3.99 13.72; Ge49 2.53 5.62 15.01; Si52 5.61 2.54 15.10; H73 1.52 6.66 15.54; H76 6.64 1.51 15.40; O81 3.17 4.87 16.55; O82 5.08 3.07 16.55; H83 3.27 5.53 17.24; H84 4.36 3.74 16.57"}, "run_times": ["r²SCAN+rVV10 relaxation, with the learned potential PET-MAD choosing the steps, 13 runs (80 to 84 atoms): 42 to 86 s each on 16 vCPUs (AMD EPYC, Intel Xeon, Intel Xeon Platinum 8488C).", "r²SCAN+rVV10 single point, with a search for lower electronic states, 16 runs (80 to 84 atoms): 47 to 128 s each on 16 vCPUs (AMD EPYC, Intel Xeon, Intel Xeon 6975P-C).", "search for the step's paths with the learned potential PET-MAD and D3(BJ), 2 runs (84 atoms): 1,646 to 5,360 s each on 16 vCPUs (AMD EPYC).", "starts for a second search with the learned potential PET-MAD and D3(BJ), 2 runs (84 atoms): 185 to 301 s each on 8 vCPUs (AMD EPYC).", "searches for saddles and their ends with a learned potential, and not DFT, 2 runs (84 atoms): 40 to 99 s each on one shared H100.", "r²SCAN+rVV10 relaxation of a molecule in the DFT code, with the learned potential PET-MAD choosing the steps (4 atoms): 34 s on 8 vCPUs (Intel Xeon).", "r²SCAN+rVV10 single point of a molecule in the DFT code, with a search for lower electronic states (4 atoms): 22 s on 8 vCPUs (AMD EPYC).", "r²SCAN+rVV10 search for saddles and their ends in the DFT code, with the learned potential PET-MAD choosing the steps, 2 runs (84 atoms): 1,334 to 1,747 s each on 16 vCPUs (AMD EPYC).", "search for the lowest product with the learned potential PET-MAD and D3(BJ) (84 atoms): 217 s on 16 vCPUs (Intel Xeon).", "rev-vdW-DF2 single point of a molecule in the DFT code, with a search for lower electronic states (4 atoms): 14 s on 8 vCPUs (AMD EPYC).", "RPBE single point of a molecule in the DFT code, with a search for lower electronic states (4 atoms): 11 s on 8 vCPUs (AMD EPYC).", "HSE06-D3(BJ) single point of a molecule in the DFT code, with a search for lower electronic states (4 atoms): 21 s on 8 vCPUs (AMD EPYC).", "ωB97M-V single point of a molecule in the DFT code, with a search for lower electronic states (4 atoms): 61 s on 8 vCPUs (AMD EPYC).", "rev-vdW-DF2 single point, with a search for lower electronic states, 3 runs (80 to 84 atoms): 34 to 89 s each on 16 vCPUs (AMD EPYC, Intel Xeon Platinum 8488C).", "RPBE single point, with a search for lower electronic states, 3 runs (80 to 84 atoms): 62 to 69 s each on 16 vCPUs (AMD EPYC 9755, Intel Xeon).", "HSE06-D3(BJ) single point, with a search for lower electronic states, 2 runs (80 to 84 atoms): 14 s each on one H200.", "ωB97M-V single point, with a search for lower electronic states, 2 runs (80 to 84 atoms): 33 to 34 s each on one H200.", "r²SCAN+rVV10 force constants by finite differences in the DFT code, 7 runs (80 to 84 atoms): 267 to 958 s each on 16 vCPUs (AMD EPYC, AMD EPYC 9755, Intel Xeon).", "r²SCAN+rVV10 force constants by finite differences in the DFT code (4 atoms): 80 s on 8 vCPUs (AMD EPYC).", "HSE06-D3(BJ) single point, with a search for lower electronic states (84 atoms): 17 s on one H100.", "ωB97M-V single point, with a search for lower electronic states (84 atoms): 37 s on one H100.", "rev-vdW-DF2 single points on 3 structures in the DFT code, with a search for lower electronic states (84 atoms): 220 s on 16 vCPUs (AMD EPYC 9755).", "RPBE single points on 3 structures in the DFT code, with a search for lower electronic states (84 atoms): 180 s on 16 vCPUs (AMD EPYC 9755).", "HSE06-D3(BJ) single points on 3 structures in the DFT code, with a search for lower electronic states (84 atoms): 72 s on one H100.", "ωB97M-V single points on 3 structures in the DFT code, with a search for lower electronic states (84 atoms): 125 s on one H100.", "single points of a molecule or a capped cluster in HSE06-D3(BJ), ωB97M-V, r²SCAN+rVV10, in a triple-zeta basis, in the DFT code, 5 runs (4 to 27 atoms): 7 to 63 s each on 8 vCPUs (AMD EPYC, AMD EPYC 9755).", "CCSD(T) of a molecule or a capped cluster in a triple-zeta basis, with MP2 in a quadruple-zeta one, in the DFT code, 4 runs (23 to 27 atoms): 150 to 403 s each on 32 vCPUs (AMD EPYC, AMD EPYC 9755, Intel Xeon).", "CCSD(T) of a molecule or a capped cluster in a triple-zeta basis, with MP2 in a quadruple-zeta one, in the DFT code (4 atoms): 7 s on 8 vCPUs (AMD EPYC).", "search for open lines to the bond with the learned potential PET-MAD and D3(BJ) (84 atoms): 411 s on 16 vCPUs (Intel Xeon).", "r²SCAN+rVV10 search for a direct attack in the DFT code, with the learned potential PET-MAD choosing the steps (84 atoms): 387 s on 16 vCPUs (AMD EPYC).", "search for an intact product with the learned potential PET-MAD and D3(BJ) (84 atoms): 421 s on 16 vCPUs (AMD EPYC)."]}